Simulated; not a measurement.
{"formula": "RbPu2SbS8", "space_group": "Cm", "property": "refractive index and optical absorption", "method": {"name": "r²SCAN+rVV10 by independent particles, moved to HSE06's gap, without excitons, local fields, phonons or spin–orbit coupling", "program": "dft", "known_error": "We have no test on magnets, and in our tests on 54 other crystals with direct gaps over 1.2 eV, it missed the refractive index measured below the gap by 3% on average."}, "notes": ["Spin–orbit coupling, which is left out, splits a partly filled f shell, and may change the gap and this spectrum markedly.", "The onsets share the error of HSE06's gap. We have no test on such magnets, and in our tests on four magnetic dioxides of actinides HSE06 missed the measured gap by 0.3 eV on average.", "The remaining notes are on the crystal's structure and ground state.", "A partly filled 5f shell has several states in r²SCAN, and a calculation can end in one that is up to 0.1 eV per atom above the lowest, with another gap and another ranking of the magnetic orders.", "r²SCAN puts the filled 5f levels of plutonium too high and the empty ones too low, so the real gap may be much wider than r²SCAN's.", "r²SCAN+rVV10 can choose the wrong magnetic order, or give one to a crystal that really has none."], "caution": "The crystal's structure or ground state is in some doubt; see the notes after the results.", "values": {"refractive_index_at_long_wavelengths": 2.68, "electronic_permittivity": 7.16, "refractive_index_at_589_nm": 2.95, "refractive_index_at_589_nm_by_polarisation": {"at 5° from c": 2.62, "nearly perpendicular to the bc plane": 2.92, "along b": 3.33}, "birefringence_at_long_wavelengths": 0.46, "birefringence_at_589_nm": 0.704, "abbe_number": null, "onset_of_direct_absorption_at_1_per_μm_eV": 1.61, "onset_above_band_gap_eV": 0.19, "onset_of_direct_absorption_at_10_per_μm_eV": 1.88, "direct_absorption_at_589_nm_per_μm": 18, "efficiency_of_an_ideal_solar_cell_0.5_μm_thick_by_direct_absorption_percent": 27.1}, "structure": {"cell": {"a": 7.946, "b": 11.151, "c": 7.124, "beta": 106.4}, "sites": [["Rb", "2a", 0, 0, 0], ["Pu", "4b", 0.1292, 0.2489, 0.533], ["Sb", "2a", 0.4553, 0, 0.8377], ["S", "2a", 0.1584, 0, 0.6098], ["S", "2a", 0.6412, 0, 0.6177], ["S", "4b", 0.3096, 0.3519, 0.2931], ["S", "4b", 0.3224, 0.1679, 0.2836], ["S", "4b", 0.446, 0.2378, 0.8013]], "relaxed_in": "r²SCAN+rVV10", "starting_structure": "a guess, made by putting other elements into another crystal's structure, and relaxing or resizing it with learned potentials"}, "ground_state": {"method": "r²SCAN+rVV10", "program": "dft", "energy_above_hull_meV_per_atom": 0, "magnetic_order": "ferromagnetic", "kind_of_order_is_decided_in_this_method": false}, "notes_on_the_results": {"notes": ["Every transition is moved up by 0.94 eV, which makes the least direct gap 1.43 eV, as in HSE06. That is also its band gap, to within 0.02 eV.", "The transition across r²SCAN+rVV10's least direct gap, at Γ, is forbidden or nearly so: its Kane energy 2|p|²/m is under 0.01 eV. The first transition at that point whose mean Kane energy is 1 eV or more lies 2.24 eV higher.", "The polarisations' onsets lie close together: their spread, from where one reaches 1 per μm to where all do, is 0.05 eV.", "Up to 8 eV, the mean ε₂, smoothed by 0.1 eV, has peaks of 4.8 at 2.2 eV and 6.7 at 5.5 eV.", "Light of 589 nm lies above the direct gap, so the index there is the real part of a complex one, which we haven't tested and which can change fast with the wavelength. The mean index doesn't rise from 656 nm to 486, where it is 3.20 and 2.50, so it has no Abbe number.", "Sunlight (AM1.5G) offers 31.9 mA/cm² above the band gap of 1.42 eV, of which a film 500 nm thick on a mirror, with no reflection at its front, absorbs 26.3. With only the radiative loss of a perfect absorber with that gap, a film's efficiency would be 27.1%. That is as uncertain as the absorption near the edge.", "The shift exceeds the gap that it corrects, so the strength of the absorption near the edge is uncertain. Where that absorption is strong, the index is uncertain too, even at long wavelengths. In a magnet one shift for all transitions is crude, and those within an ion's own shell, which colour many such crystals, are missing. Local fields, which are strong in a molecule or a molecular ion, would lower the index most along its bonds, and can halve the birefringence. With Pu, spin–orbit coupling could lower the edge by anything from almost nothing to about 1.2 eV, and no value from this spectrum is corrected for that. If p, d or f levels of Pu and Sb form a band edge, spin–orbit coupling mixes them, which can brighten a weak or forbidden transition, though not one that parity forbids. r²SCAN+rVV10 misplaces the f levels of Pu, so the transitions from or to them are unreliable.", "The remaining notes are on the crystal's structure and ground state.", "The ground state's moments on plutonium are the spins alone, without the orbital moments that spin–orbit coupling brings. The real moments on plutonium, and their order, may be quite different, or they may vanish.", "The magnetic order is undecided, since the lowest states are too close to rank with confidence."]}, "run_times": {"this_property": ["HSE06 single point with band energies, 2 runs (12 atoms, 3×3×3 k-mesh, bands at 7 k-points, spin-polarised): 9.5 to 12 min each on 16 vCPUs (Intel Xeon).", "PBEsol+U single point, 2 runs (12 atoms, 8 k-points, spin-polarised): 18 s to 1.9 min each on 4 vCPUs (Intel Xeon).", "PBEsol+U search for the lowest filling of the orbitals (12 atoms, 8 k-points, spin-polarised, light settings): 2.9 min on 4 vCPUs (Intel Xeon).", "r²SCAN+rVV10 single point with independent-particle optics, 2 runs (12 atoms, 128 k-points, spin-polarised): 3.1 min (1 k-point for the optics, 40 empty bands) and 25 min (80 empty bands, k·p interpolation between the k-points) on 16 vCPUs (Intel Xeon).", "Together these used 14 vCPU-hours."]}}